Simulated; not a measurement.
{"material": "amorphous Ti₀.₇Ga₀.₃O₁.₈₅ on 4H-SiC", "family": "amorphous insulators on GaN and silicon carbide", "design": {"channel": "4H-SiC", "host": "Ti", "guest": "Ga", "share": 0.3, "nitrogen": 0}, "what": "one periodic stack of amorphous Ti₀.₇Ga₀.₃O₁.₈₅ and 4H-SiC(0001), with two interfaces", "formula": "Ga10Ti24C120H24O75Si120", "method": "Quenched from the melt with the learned potential PET-MAD, and partly relaxed in r²SCAN with the channel's inner planes held. The barriers use this stack's line-up, HSE06 edges for the channel, and dielectric-dependent PBE0 edges for the vibrating glass. The channel is two mirrored halves, whose backs are capped with hydrogen and face each other across a gap.", "check_against_measurements": {"summary": "Barriers for holes were compared with 18 photoemission values from three groups, mostly of simple oxides on GaN. A change of insulator within one group's values was 0.63 eV off, against 1.03 eV for predicting no change, but among the metal oxides alone it was hardly better than predicting no change. Barriers for electrons failed the same check (1.6 eV off, no better than no change), and oxynitrides, the interface's own dipole and the other properties are unchecked.", "properties": {"barrier for holes": {"bar": "missed, with an error in a change of 0.63 eV, where 0.5 was allowed and predicting no change gives 1.03", "least_change_taken_as_resolved": "0.65 eV"}}, "failed": {"barrier for electrons": "an error in a change of 1.63 eV, against a bar of 0.50 and 1.60 for predicting no change"}}, "known_limit": "Against 12 measured cases on GaN and SiC, ten of this method's conduction edges were within about 0.8 eV, as often high as low. MgO's was about 3 eV too low, and that of an oxide of Al and Ti 1.5 eV too high. So a change in the barrier for electrons between insulators was no better than predicting none.", "caveats": ["By our own rule, a cell is partly crystallised if its cations' strongest Bragg peak is over half a perfect crystal's. Glassy ones have 0.15 to 0.4 of it, and some lie between.", "The hybrid's gaps of these glasses can miss those of real films by about 2 eV either way. Silica's is 9.9 eV against a measured 8.9 (Afanas'ev and Stesmans, 2000), and MgO's barriers on GaN are 2.3 eV for holes and 0.1 for electrons, against a measured 1.2 and 2.8 (Supardan and colleagues, 2019)."], "quench_ps": 14.7, "partly_crystallised": false, "strongest_bragg_peak_of_the_cations": 0.408, "barriers_ev": {"electrons": -0.37, "holes": 2.252}, "r2scan_gap_at_one_k_point_ev": 1.744, "largest_force_left_ev_angstrom": 0.105, "structure_from_learned_potential": {"lattice_angstrom": [[9.228, 5.328, 0.0], [-9.228, 5.328, 0.0], [0.0, 0.0, 42.991]], "sites_fractional": [["Si", 0.0006, 0.5012, 0.6365], ["Si", 0.1676, 0.8329, 0.636], ["Si", 0.0023, 0.0005, 0.6367], ["Si", 0.1681, 0.3351, 0.6372], ["Si", 0.3324, 0.6657, 0.6376], ["Si", 0.3349, 0.1653, 0.6374], ["Si", 0.497, 0.5007, 0.6372], ["Si", 0.6672, 0.8333, 0.6377], ["Si", 0.4999, 0.9992, 0.6374], ["Si", 0.6703, 0.3357, 0.6412], ["Si", 0.8313, 0.6688, 0.6388], ["Si", 0.8345, 0.1667, 0.6376], ["C", 0.1675, 0.6666, 0.622], ["C", 0.3348, 0.9994, 0.6222], ["C", 0.1693, 0.1686, 0.6229], ["C", 0.3322, 0.5006, 0.6221], ["C", 0.5003, 0.8329, 0.6232], ["C", 0.5028, 0.3345, 0.6245], ["C", 0.6653, 0.6673, 0.623], ["C", 0.8334, 0.0002, 0.6229], ["C", 0.6675, 0.1678, 0.6241], ["C", 0.8327, 0.5013, 0.6239], ["C", 0.0, 0.8323, 0.6227], ["C", 0.9993, 0.3324, 0.6229], ["Si", 0.1669, 0.6666, 0.5786], ["Si", 0.3337, 0.9999, 0.5786], ["Si", 0.1674, 0.1673, 0.579], ["Si", 0.333, 0.5001, 0.5787], ["Si", 0.5, 0.8331, 0.5791], ["Si", 0.501, 0.3336, 0.5798], ["Si", 0.6664, 0.6669, 0.5791], ["Si", 0.833, 1.0, 0.579], ["Si", 0.6668, 0.1673, 0.5796], ["Si", 0.8326, 0.5, 0.5796], ["Si", 0.9997, 0.8327, 0.579], ["Si", 0.9996, 0.3328, 0.5789], ["C", 0.1667, 0.5, 0.5644], ["C", 0.3333, 0.8333, 0.5644], ["C", 0.1667, 1.0, 0.5644], ["C", 0.3333, 0.3333, 0.5644], ["C", 0.5, 0.6667, 0.5644], ["C", 0.5, 0.1667, 0.5644], ["C", 0.6667, 0.5, 0.5644], ["C", 0.8333, 0.8333, 0.5644], ["C", 0.6667, 1.0, 0.5644], ["C", 0.8333, 0.3333, 0.5644], ["C", 0.0, 0.6667, 0.5644], ["C", 0.0, 0.1667, 0.5644], ["Si", 0.1667, 0.5, 0.5203], ["Si", 0.3333, 0.8333, 0.5203], ["Si", 0.1667, 1.0, 0.5203], ["Si", 0.3333, 0.3333, 0.5203], ["Si", 0.5, 0.6667, 0.5203], ["Si", 0.5, 0.1667, 0.5203], ["Si", 0.6667, 0.5, 0.5203], ["Si", 0.8333, 0.8333, 0.5203], ["Si", 0.6667, 1.0, 0.5203], ["Si", 0.8333, 0.3333, 0.5203], ["Si", 0.0, 0.6667, 0.5203], ["Si", 0.0, 0.1667, 0.5203], ["C", 0.1667, 0.6667, 0.5056], ["C", 0.3333, 0.0, 0.5056], ["C", 0.1667, 0.1667, 0.5056], ["C", 0.3333, 0.5, 0.5056], ["C", 0.5, 0.8333, 0.5056], ["C", 0.5, 0.3333, 0.5056], ["C", 0.6667, 0.6667, 0.5056], ["C", 0.8333, 0.0, 0.5056], ["C", 0.6667, 0.1667, 0.5056], ["C", 0.8333, 0.5, 0.5056], ["C", 0.0, 0.8333, 0.5056], ["C", 0.0, 0.3333, 0.5056], ["Si", 0.1667, 0.6667, 0.4617], ["Si", 0.3333, 0.0, 0.4617], ["Si", 0.1667, 0.1667, 0.4617], ["Si", 0.3333, 0.5, 0.4617], ["Si", 0.5, 0.8333, 0.4617], ["Si", 0.5, 0.3333, 0.4617], ["Si", 0.6667, 0.6667, 0.4617], ["Si", 0.8333, 0.0, 0.4617], ["Si", 0.6667, 0.1667, 0.4617], ["Si", 0.8333, 0.5, 0.4617], ["Si", 0.0, 0.8333, 0.4617], ["Si", 0.0, 0.3333, 0.4617], ["C", 1.0, 0.5, 0.4472], ["C", 0.1667, 0.8333, 0.4472], ["C", 0.0, 0.0, 0.4472], ["C", 0.1667, 0.3333, 0.4472], ["C", 0.3333, 0.6667, 0.4472], ["C", 0.3333, 0.1667, 0.4472], ["C", 0.5, 0.5, 0.4472], ["C", 0.6667, 0.8333, 0.4472], ["C", 0.5, 1.0, 0.4472], ["C", 0.6667, 0.3333, 0.4472], ["C", 0.8333, 0.6667, 0.4472], ["C", 0.8333, 0.1667, 0.4472], ["Si", 1.0, 0.5, 0.4032], ["Si", 0.1667, 0.8333, 0.4032], ["Si", 0.0, 0.0, 0.4032], ["Si", 0.1667, 0.3333, 0.4032], ["Si", 0.3333, 0.6667, 0.4032], ["Si", 0.3333, 0.1667, 0.4032], ["Si", 0.5, 0.5, 0.4032], ["Si", 0.6667, 0.8333, 0.4032], ["Si", 0.5, 1.0, 0.4032], ["Si", 0.6667, 0.3333, 0.4032], ["Si", 0.8333, 0.6667, 0.4032], ["Si", 0.8333, 0.1667, 0.4032], ["C", 0.1667, 0.6667, 0.3885], ["C", 0.3333, 0.0, 0.3885], ["C", 0.1667, 0.1667, 0.3885], ["C", 0.3333, 0.5, 0.3885], ["C", 0.5, 0.8333, 0.3885], ["C", 0.5, 0.3333, 0.3885], ["C", 0.6667, 0.6667, 0.3885], ["C", 0.8333, 0.0, 0.3885], ["C", 0.6667, 0.1667, 0.3885], ["C", 0.8333, 0.5, 0.3885], ["C", 0.0, 0.8333, 0.3885], ["C", 0.0, 0.3333, 0.3885], ["H", 0.1667, 0.6667, 0.3636], ["H", 0.3333, 0.0, 0.3636], ["H", 0.1667, 0.1667, 0.3636], ["H", 0.3333, 0.5, 0.3636], ["H", 0.5, 0.8333, 0.3636], ["H", 0.5, 0.3333, 0.3636], ["H", 0.6667, 0.6667, 0.3636], ["H", 0.8333, 0.0, 0.3636], ["H", 0.6667, 0.1667, 0.3636], ["H", 0.8333, 0.5, 0.3636], ["H", 0.0, 0.8333, 0.3636], ["H", 0.0, 0.3333, 0.3636], ["Si", 0.9982, 0.5038, 0.9992], ["Si", 0.1634, 0.8421, 0.0009], ["Si", 0.996, 0.0031, 0.9985], ["Si", 0.166, 0.3427, 0.9986], ["Si", 0.3312, 0.6733, 0.9991], ["Si", 0.3341, 0.1725, 0.9996], ["Si", 0.5018, 0.5064, 0.9998], ["Si", 0.6672, 0.839, 0.0], ["Si", 0.497, 0.0028, 0.9989], ["Si", 0.6621, 0.333, 0.9996], ["Si", 0.8301, 0.6696, 0.0004], ["Si", 0.8315, 0.1704, 0.9995], ["C", 0.1645, 0.6722, 0.0142], ["C", 0.3333, 0.0057, 0.015], ["C", 0.1649, 0.1716, 0.0124], ["C", 0.3333, 0.5064, 0.0136], ["C", 0.4979, 0.8369, 0.0137], ["C", 0.4989, 0.3373, 0.0147], ["C", 0.6659, 0.6714, 0.0154], ["C", 0.8341, 0.0055, 0.0146], ["C", 0.6637, 0.1677, 0.0141], ["C", 0.8304, 0.5007, 0.0136], ["C", 0.9962, 0.8377, 0.0147], ["C", 0.9986, 0.3372, 0.0142], ["Si", 0.1664, 0.6676, 0.0583], ["Si", 0.3338, 0.0012, 0.0586], ["Si", 0.1661, 0.1675, 0.0577], ["Si", 0.3334, 0.5014, 0.0581], ["Si", 0.4993, 0.8337, 0.0581], ["Si", 0.4999, 0.3339, 0.0585], ["Si", 0.6665, 0.6674, 0.0587], ["Si", 0.8339, 0.001, 0.0584], ["Si", 0.6659, 0.1665, 0.0582], ["Si", 0.8327, 0.4998, 0.0581], ["Si", 0.9991, 0.8342, 0.0585], ["Si", 0.9998, 0.3339, 0.0582], ["C", 0.1667, 0.5, 0.0731], ["C", 0.3333, 0.8333, 0.0731], ["C", 0.1667, 1.0, 0.0731], ["C", 0.3333, 0.3333, 0.0731], ["C", 0.5, 0.6667, 0.0731], ["C", 0.5, 0.1667, 0.0731], ["C", 0.6667, 0.5, 0.0731], ["C", 0.8333, 0.8333, 0.0731], ["C", 0.6667, 1.0, 0.0731], ["C", 0.8333, 0.3333, 0.0731], ["C", 0.0, 0.6667, 0.0731], ["C", 0.0, 0.1667, 0.0731], ["Si", 0.1667, 0.5, 0.1171], ["Si", 0.3333, 0.8333, 0.1171], ["Si", 0.1667, 1.0, 0.1171], ["Si", 0.3333, 0.3333, 0.1171], ["Si", 0.5, 0.6667, 0.1171], ["Si", 0.5, 0.1667, 0.1171], ["Si", 0.6667, 0.5, 0.1171], ["Si", 0.8333, 0.8333, 0.1171], ["Si", 0.6667, 1.0, 0.1171], ["Si", 0.8333, 0.3333, 0.1171], ["Si", 0.0, 0.6667, 0.1171], ["Si", 0.0, 0.1667, 0.1171], ["C", 0.1667, 0.6667, 0.1318], ["C", 0.3333, 0.0, 0.1318], ["C", 0.1667, 0.1667, 0.1318], ["C", 0.3333, 0.5, 0.1318], ["C", 0.5, 0.8333, 0.1318], ["C", 0.5, 0.3333, 0.1318], ["C", 0.6667, 0.6667, 0.1318], ["C", 0.8333, 0.0, 0.1318], ["C", 0.6667, 0.1667, 0.1318], ["C", 0.8333, 0.5, 0.1318], ["C", 0.0, 0.8333, 0.1318], ["C", 0.0, 0.3333, 0.1318], ["Si", 0.1667, 0.6667, 0.1757], ["Si", 0.3333, 0.0, 0.1757], ["Si", 0.1667, 0.1667, 0.1757], ["Si", 0.3333, 0.5, 0.1757], ["Si", 0.5, 0.8333, 0.1757], ["Si", 0.5, 0.3333, 0.1757], ["Si", 0.6667, 0.6667, 0.1757], ["Si", 0.8333, 0.0, 0.1757], ["Si", 0.6667, 0.1667, 0.1757], ["Si", 0.8333, 0.5, 0.1757], ["Si", 0.0, 0.8333, 0.1757], ["Si", 0.0, 0.3333, 0.1757], ["C", 1.0, 0.5, 0.1902], ["C", 0.1667, 0.8333, 0.1902], ["C", 0.0, 0.0, 0.1902], ["C", 0.1667, 0.3333, 0.1902], ["C", 0.3333, 0.6667, 0.1902], ["C", 0.3333, 0.1667, 0.1902], ["C", 0.5, 0.5, 0.1902], ["C", 0.6667, 0.8333, 0.1902], ["C", 0.5, 1.0, 0.1902], ["C", 0.6667, 0.3333, 0.1902], ["C", 0.8333, 0.6667, 0.1902], ["C", 0.8333, 0.1667, 0.1902], ["Si", 1.0, 0.5, 0.2343], ["Si", 0.1667, 0.8333, 0.2343], ["Si", 0.0, 0.0, 0.2343], ["Si", 0.1667, 0.3333, 0.2343], ["Si", 0.3333, 0.6667, 0.2343], ["Si", 0.3333, 0.1667, 0.2343], ["Si", 0.5, 0.5, 0.2343], ["Si", 0.6667, 0.8333, 0.2343], ["Si", 0.5, 1.0, 0.2343], ["Si", 0.6667, 0.3333, 0.2343], ["Si", 0.8333, 0.6667, 0.2343], ["Si", 0.8333, 0.1667, 0.2343], ["C", 0.1667, 0.6667, 0.2489], ["C", 0.3333, 0.0, 0.2489], ["C", 0.1667, 0.1667, 0.2489], ["C", 0.3333, 0.5, 0.2489], ["C", 0.5, 0.8333, 0.2489], ["C", 0.5, 0.3333, 0.2489], ["C", 0.6667, 0.6667, 0.2489], ["C", 0.8333, 0.0, 0.2489], ["C", 0.6667, 0.1667, 0.2489], ["C", 0.8333, 0.5, 0.2489], ["C", 0.0, 0.8333, 0.2489], ["C", 0.0, 0.3333, 0.2489], ["H", 0.1667, 0.6667, 0.2738], ["H", 0.3333, 0.0, 0.2738], ["H", 0.1667, 0.1667, 0.2738], ["H", 0.3333, 0.5, 0.2738], ["H", 0.5, 0.8333, 0.2738], ["H", 0.5, 0.3333, 0.2738], ["H", 0.6667, 0.6667, 0.2738], ["H", 0.8333, 0.0, 0.2738], ["H", 0.6667, 0.1667, 0.2738], ["H", 0.8333, 0.5, 0.2738], ["H", 0.0, 0.8333, 0.2738], ["H", 0.0, 0.3333, 0.2738], ["O", 0.8253, 0.1736, 0.9617], ["O", 0.4342, 0.287, 0.7721], ["O", 0.6748, 0.853, 0.9631], ["O", 0.0272, 0.8827, 0.9076], ["O", 0.7046, 0.3323, 0.8487], ["O", 0.4304, 0.2184, 0.8604], ["O", 0.3142, 0.6812, 0.9599], ["Ti", 0.5018, 0.2108, 0.9315], ["Ga", 0.0655, 0.1749, 0.8207], ["O", 0.6793, 0.3333, 0.6789], ["Ti", 0.7689, 0.9983, 0.8344], ["Ti", 0.0579, 0.4008, 0.8694], ["Ti", 0.2703, 0.5089, 0.8094], ["O", 0.9937, 0.9988, 0.9593], ["O", 0.6589, 0.4974, 0.7916], ["O", 0.6891, 0.736, 0.7798], ["O", 0.1786, 0.2838, 0.7887], ["O", 0.6097, 0.995, 0.8528], ["O", 0.338, 0.3802, 0.7339], ["O", 0.1889, 0.0453, 0.7292], ["O", 0.2574, 0.8282, 0.7276], ["Ti", 0.3013, 0.275, 0.87], ["O", 0.4508, 0.5371, 0.7963], ["Ti", 0.4608, 0.8863, 0.8198], ["O", 0.5167, 0.5124, 0.9623], ["O", 0.9298, 0.1869, 0.8456], ["O", 0.8904, 0.4486, 0.7948], ["Ti", 0.1573, 0.5134, 0.9378], ["Ti", 0.5254, 0.4942, 0.7601], ["O", 0.806, 0.6027, 0.8389], ["Ti", 0.3231, 0.0078, 0.7035], ["O", 0.6492, 0.9608, 0.7965], ["O", 0.6749, 0.5219, 0.7292], ["O", 0.4845, 0.0013, 0.9603], ["O", 0.5454, 0.5068, 0.8543], ["O", 0.0104, 0.5052, 0.6743], ["O", 0.0784, 0.7892, 0.8494], ["Ti", 0.0217, 0.7127, 0.8925], ["O", 0.8198, 0.6748, 0.6761], ["Ga", 0.6635, 0.9981, 0.6956], ["Ga", 0.3108, 0.8591, 0.9401], ["O", 0.3387, 0.1441, 0.6747], ["O", 0.1685, 0.3455, 0.6753], ["O", 0.1943, 0.0073, 0.7887], ["O", 0.5777, 0.1521, 0.8079], ["O", 0.9309, 0.3196, 0.9035], ["O", 0.5228, 0.6444, 0.727], ["O", 0.7315, 0.8181, 0.84], ["Ti", 0.0122, 0.3188, 0.705], ["O", 0.6875, 0.7151, 0.9134], ["O", 0.2226, 0.3701, 0.8472], ["Ti", 0.7679, 0.9144, 0.7676], ["O", 0.6427, 0.3168, 0.9612], ["O", 0.8971, 0.3629, 0.7297], ["O", 0.464, 0.0864, 0.7309], ["Ti", 0.6519, 0.6307, 0.8214], ["O", 0.81, 0.0218, 0.9064], ["Ga", 0.1999, 0.9697, 0.8313], ["Ti", 0.7841, 0.1626, 0.9203], ["O", 0.5024, 0.9948, 0.6762], ["O", 0.3766, 0.7003, 0.826], ["O", 0.1698, 0.5077, 0.7193], ["O", 0.1692, 0.7133, 0.9138], ["Ti", 0.6708, 0.5693, 0.9345], ["O", 0.0076, 0.5061, 0.9611], ["O", 0.1949, 0.537, 0.7747], ["Ti", 0.024, 0.5202, 0.7621], ["O", 0.4823, 0.5092, 0.6748], ["O", 0.3381, 0.175, 0.9611], ["O", 0.8228, 0.6686, 0.9626], ["O", 0.3281, 0.0236, 0.9158], ["O", 0.0995, 0.4969, 0.8293], ["Ti", 0.5498, 0.1418, 0.8566], ["O", 0.3241, 0.6593, 0.676], ["O", 0.8208, 0.5749, 0.9029], ["O", 0.909, 0.0215, 0.7969], ["Ga", 0.6894, 0.3468, 0.7993], ["O", 0.0226, 0.1848, 0.728], ["Ti", 0.573, 0.0785, 0.764], ["O", 0.1599, 0.1067, 0.8462], ["Ga", 0.7075, 0.6936, 0.7063], ["O", 0.6689, 0.8405, 0.6766], ["O", 0.6712, 0.2754, 0.7568], ["O", 0.8391, 0.869, 0.7296], ["Ga", 0.8119, 0.8892, 0.9334], ["O", 0.366, 0.9661, 0.8425], ["Ti", 0.994, 0.6015, 0.8277], ["Ti", 0.2554, 0.2068, 0.7611], ["O", 0.212, 0.1963, 0.906], ["O", 0.6109, 0.1615, 0.9022], ["Ga", 0.7332, 0.3882, 0.7194], ["O", 0.1807, 0.8307, 0.6742], ["O", 0.8348, 0.1631, 0.677], ["O", 0.3989, 0.909, 0.7804], ["O", 0.0056, 0.6283, 0.7304], ["Ga", 0.2146, 0.8665, 0.7675], ["Ti", 0.6862, 0.4709, 0.871], ["Ti", 0.1657, 0.0337, 0.9302], ["O", 0.2025, 0.4882, 0.8977], ["Ga", 0.0125, 0.0156, 0.714], ["O", 0.6738, 0.0045, 0.7381], ["Ti", 0.3586, 0.521, 0.7047], ["Ti", 0.1453, 0.6627, 0.7017], ["O", 0.9884, 0.5393, 0.8696], ["O", 0.0046, 0.999, 0.6734], ["O", 0.5492, 0.3815, 0.9095], ["O", 0.0858, 0.7021, 0.7893], ["O", 0.1712, 0.3754, 0.9608], ["O", 0.1666, 0.8666, 0.9633]]}, "structure_after_r2scan": {"lattice_angstrom": [[9.228, 5.328, 0.0], [-9.228, 5.328, 0.0], [0.0, 0.0, 42.991]], "sites_fractional": [["Si", 0.0001, 0.4992, 0.6365], ["Si", 0.1673, 0.8307, 0.6361], ["Si", 0.0019, 0.9982, 0.6366], ["Si", 0.1684, 0.3325, 0.6371], ["Si", 0.3328, 0.6636, 0.6377], ["Si", 0.3346, 0.1626, 0.6377], ["Si", 0.4974, 0.4982, 0.6371], ["Si", 0.6674, 0.8309, 0.6374], ["Si", 0.5, 0.9973, 0.6374], ["Si", 0.6702, 0.333, 0.641], ["Si", 0.8313, 0.6659, 0.6384], ["Si", 0.8342, 0.1642, 0.6374], ["C", 0.1677, 0.6647, 0.6223], ["C", 0.3347, 0.9973, 0.6224], ["C", 0.1693, 0.1663, 0.623], ["C", 0.3326, 0.4987, 0.6223], ["C", 0.5002, 0.8311, 0.6234], ["C", 0.5024, 0.3321, 0.6247], ["C", 0.6653, 0.6649, 0.623], ["C", 0.8335, 0.9983, 0.6228], ["C", 0.6673, 0.1657, 0.6241], ["C", 0.8326, 0.499, 0.6239], ["C", 1.0, 0.8305, 0.6228], ["C", 0.9996, 0.3307, 0.6232], ["Si", 0.1669, 0.6663, 0.5787], ["Si", 0.3337, 0.9995, 0.5787], ["Si", 0.1675, 0.1669, 0.579], ["Si", 0.3331, 0.4998, 0.5787], ["Si", 0.4998, 0.8327, 0.5791], ["Si", 0.5008, 0.3332, 0.5797], ["Si", 0.6664, 0.6664, 0.579], ["Si", 0.833, 0.9996, 0.5789], ["Si", 0.6668, 0.1668, 0.5795], ["Si", 0.8326, 0.4996, 0.5795], ["Si", 0.9998, 0.8323, 0.579], ["Si", 0.9996, 0.3325, 0.579], ["C", 0.1667, 0.5, 0.5644], ["C", 0.3333, 0.8333, 0.5644], ["C", 0.1667, 1.0, 0.5644], ["C", 0.3333, 0.3333, 0.5644], ["C", 0.5, 0.6667, 0.5644], ["C", 0.5, 0.1667, 0.5644], ["C", 0.6667, 0.5, 0.5644], ["C", 0.8333, 0.8333, 0.5644], ["C", 0.6667, 1.0, 0.5644], ["C", 0.8333, 0.3333, 0.5644], ["C", 0.0, 0.6667, 0.5644], ["C", 0.0, 0.1667, 0.5644], ["Si", 0.1667, 0.5, 0.5203], ["Si", 0.3333, 0.8333, 0.5203], ["Si", 0.1667, 1.0, 0.5203], ["Si", 0.3333, 0.3333, 0.5203], ["Si", 0.5, 0.6667, 0.5203], ["Si", 0.5, 0.1667, 0.5203], ["Si", 0.6667, 0.5, 0.5203], ["Si", 0.8333, 0.8333, 0.5203], ["Si", 0.6667, 1.0, 0.5203], ["Si", 0.8333, 0.3333, 0.5203], ["Si", 0.0, 0.6667, 0.5203], ["Si", 0.0, 0.1667, 0.5203], ["C", 0.1667, 0.6667, 0.5056], ["C", 0.3333, 0.0, 0.5056], ["C", 0.1667, 0.1667, 0.5056], ["C", 0.3333, 0.5, 0.5056], ["C", 0.5, 0.8333, 0.5056], ["C", 0.5, 0.3333, 0.5056], ["C", 0.6667, 0.6667, 0.5056], ["C", 0.8333, 0.0, 0.5056], ["C", 0.6667, 0.1667, 0.5056], ["C", 0.8333, 0.5, 0.5056], ["C", 0.0, 0.8333, 0.5056], ["C", 0.0, 0.3333, 0.5056], ["Si", 0.1667, 0.6667, 0.4617], ["Si", 0.3333, 0.0, 0.4617], ["Si", 0.1667, 0.1667, 0.4617], ["Si", 0.3333, 0.5, 0.4617], ["Si", 0.5, 0.8333, 0.4617], ["Si", 0.5, 0.3333, 0.4617], ["Si", 0.6667, 0.6667, 0.4617], ["Si", 0.8333, 0.0, 0.4617], ["Si", 0.6667, 0.1667, 0.4617], ["Si", 0.8333, 0.5, 0.4617], ["Si", 0.0, 0.8333, 0.4617], ["Si", 0.0, 0.3333, 0.4617], ["C", 1.0, 0.5, 0.4472], ["C", 0.1667, 0.8333, 0.4472], ["C", 0.0, 0.0, 0.4472], ["C", 0.1667, 0.3333, 0.4472], ["C", 0.3333, 0.6667, 0.4472], ["C", 0.3333, 0.1667, 0.4472], ["C", 0.5, 0.5, 0.4472], ["C", 0.6667, 0.8333, 0.4472], ["C", 0.5, 1.0, 0.4472], ["C", 0.6667, 0.3333, 0.4472], ["C", 0.8333, 0.6667, 0.4472], ["C", 0.8333, 0.1667, 0.4472], ["Si", 1.0, 0.5, 0.4032], ["Si", 0.1667, 0.8333, 0.4032], ["Si", 0.0, 0.0, 0.4032], ["Si", 0.1667, 0.3333, 0.4032], ["Si", 0.3333, 0.6667, 0.4032], ["Si", 0.3333, 0.1667, 0.4032], ["Si", 0.5, 0.5, 0.4032], ["Si", 0.6667, 0.8333, 0.4032], ["Si", 0.5, 1.0, 0.4032], ["Si", 0.6667, 0.3333, 0.4032], ["Si", 0.8333, 0.6667, 0.4032], ["Si", 0.8333, 0.1667, 0.4032], ["C", 0.1667, 0.6667, 0.3885], ["C", 0.3333, 0.0, 0.3885], ["C", 0.1667, 0.1667, 0.3885], ["C", 0.3333, 0.5, 0.3885], ["C", 0.5, 0.8333, 0.3885], ["C", 0.5, 0.3333, 0.3885], ["C", 0.6667, 0.6667, 0.3885], ["C", 0.8333, 0.0, 0.3885], ["C", 0.6667, 0.1667, 0.3885], ["C", 0.8333, 0.5, 0.3885], ["C", 0.0, 0.8333, 0.3885], ["C", 0.0, 0.3333, 0.3885], ["H", 0.1667, 0.6667, 0.3636], ["H", 0.3333, 0.0, 0.3636], ["H", 0.1667, 0.1667, 0.3636], ["H", 0.3333, 0.5, 0.3636], ["H", 0.5, 0.8333, 0.3636], ["H", 0.5, 0.3333, 0.3636], ["H", 0.6667, 0.6667, 0.3636], ["H", 0.8333, 0.0, 0.3636], ["H", 0.6667, 0.1667, 0.3636], ["H", 0.8333, 0.5, 0.3636], ["H", 0.0, 0.8333, 0.3636], ["H", 0.0, 0.3333, 0.3636], ["Si", 0.9991, 0.5004, 0.9994], ["Si", 0.1643, 0.8381, 0.0014], ["Si", 0.9965, 0.9988, 0.9989], ["Si", 0.167, 0.3394, 0.9993], ["Si", 0.3328, 0.6705, 0.0002], ["Si", 0.3345, 0.1691, 0.9997], ["Si", 0.5027, 0.5029, 0.0], ["Si", 0.6672, 0.8354, 0.0002], ["Si", 0.498, 0.0004, 0.9997], ["Si", 0.6625, 0.3297, 0.0002], ["Si", 0.8304, 0.6663, 0.0005], ["Si", 0.832, 0.1671, 0.9995], ["C", 0.165, 0.669, 0.0144], ["C", 0.3335, 0.0027, 0.0152], ["C", 0.1654, 0.1686, 0.0124], ["C", 0.3347, 0.5036, 0.0139], ["C", 0.4991, 0.8348, 0.0141], ["C", 0.499, 0.3342, 0.0148], ["C", 0.6664, 0.6686, 0.0154], ["C", 0.8343, 0.0025, 0.0144], ["C", 0.6652, 0.1655, 0.0143], ["C", 0.8313, 0.4982, 0.0136], ["C", 0.9969, 0.8341, 0.0148], ["C", 0.9989, 0.3341, 0.0142], ["Si", 0.1662, 0.6669, 0.0584], ["Si", 0.3338, 0.0007, 0.0587], ["Si", 0.1661, 0.1669, 0.0577], ["Si", 0.3338, 0.5009, 0.0582], ["Si", 0.4996, 0.8334, 0.0583], ["Si", 0.4998, 0.3332, 0.0585], ["Si", 0.6666, 0.6669, 0.0587], ["Si", 0.834, 0.0005, 0.0583], ["Si", 0.6662, 0.1661, 0.0584], ["Si", 0.8329, 0.4992, 0.0582], ["Si", 0.999, 0.8335, 0.0586], ["Si", 0.9996, 0.3332, 0.0582], ["C", 0.1667, 0.5, 0.0731], ["C", 0.3333, 0.8333, 0.0731], ["C", 0.1667, 1.0, 0.0731], ["C", 0.3333, 0.3333, 0.0731], ["C", 0.5, 0.6667, 0.0731], ["C", 0.5, 0.1667, 0.0731], ["C", 0.6667, 0.5, 0.0731], ["C", 0.8333, 0.8333, 0.0731], ["C", 0.6667, 1.0, 0.0731], ["C", 0.8333, 0.3333, 0.0731], ["C", 0.0, 0.6667, 0.0731], ["C", 0.0, 0.1667, 0.0731], ["Si", 0.1667, 0.5, 0.1171], ["Si", 0.3333, 0.8333, 0.1171], ["Si", 0.1667, 1.0, 0.1171], ["Si", 0.3333, 0.3333, 0.1171], ["Si", 0.5, 0.6667, 0.1171], ["Si", 0.5, 0.1667, 0.1171], ["Si", 0.6667, 0.5, 0.1171], ["Si", 0.8333, 0.8333, 0.1171], ["Si", 0.6667, 1.0, 0.1171], ["Si", 0.8333, 0.3333, 0.1171], ["Si", 0.0, 0.6667, 0.1171], ["Si", 0.0, 0.1667, 0.1171], ["C", 0.1667, 0.6667, 0.1318], ["C", 0.3333, 0.0, 0.1318], ["C", 0.1667, 0.1667, 0.1318], ["C", 0.3333, 0.5, 0.1318], ["C", 0.5, 0.8333, 0.1318], ["C", 0.5, 0.3333, 0.1318], ["C", 0.6667, 0.6667, 0.1318], ["C", 0.8333, 0.0, 0.1318], ["C", 0.6667, 0.1667, 0.1318], ["C", 0.8333, 0.5, 0.1318], ["C", 0.0, 0.8333, 0.1318], ["C", 0.0, 0.3333, 0.1318], ["Si", 0.1667, 0.6667, 0.1757], ["Si", 0.3333, 0.0, 0.1757], ["Si", 0.1667, 0.1667, 0.1757], ["Si", 0.3333, 0.5, 0.1757], ["Si", 0.5, 0.8333, 0.1757], ["Si", 0.5, 0.3333, 0.1757], ["Si", 0.6667, 0.6667, 0.1757], ["Si", 0.8333, 0.0, 0.1757], ["Si", 0.6667, 0.1667, 0.1757], ["Si", 0.8333, 0.5, 0.1757], ["Si", 0.0, 0.8333, 0.1757], ["Si", 0.0, 0.3333, 0.1757], ["C", 1.0, 0.5, 0.1902], ["C", 0.1667, 0.8333, 0.1902], ["C", 0.0, 0.0, 0.1902], ["C", 0.1667, 0.3333, 0.1902], ["C", 0.3333, 0.6667, 0.1902], ["C", 0.3333, 0.1667, 0.1902], ["C", 0.5, 0.5, 0.1902], ["C", 0.6667, 0.8333, 0.1902], ["C", 0.5, 1.0, 0.1902], ["C", 0.6667, 0.3333, 0.1902], ["C", 0.8333, 0.6667, 0.1902], ["C", 0.8333, 0.1667, 0.1902], ["Si", 1.0, 0.5, 0.2343], ["Si", 0.1667, 0.8333, 0.2343], ["Si", 0.0, 0.0, 0.2343], ["Si", 0.1667, 0.3333, 0.2343], ["Si", 0.3333, 0.6667, 0.2343], ["Si", 0.3333, 0.1667, 0.2343], ["Si", 0.5, 0.5, 0.2343], ["Si", 0.6667, 0.8333, 0.2343], ["Si", 0.5, 1.0, 0.2343], ["Si", 0.6667, 0.3333, 0.2343], ["Si", 0.8333, 0.6667, 0.2343], ["Si", 0.8333, 0.1667, 0.2343], ["C", 0.1667, 0.6667, 0.2489], ["C", 0.3333, 0.0, 0.2489], ["C", 0.1667, 0.1667, 0.2489], ["C", 0.3333, 0.5, 0.2489], ["C", 0.5, 0.8333, 0.2489], ["C", 0.5, 0.3333, 0.2489], ["C", 0.6667, 0.6667, 0.2489], ["C", 0.8333, 0.0, 0.2489], ["C", 0.6667, 0.1667, 0.2489], ["C", 0.8333, 0.5, 0.2489], ["C", 0.0, 0.8333, 0.2489], ["C", 0.0, 0.3333, 0.2489], ["H", 0.1667, 0.6667, 0.2738], ["H", 0.3333, 0.0, 0.2738], ["H", 0.1667, 0.1667, 0.2738], ["H", 0.3333, 0.5, 0.2738], ["H", 0.5, 0.8333, 0.2738], ["H", 0.5, 0.3333, 0.2738], ["H", 0.6667, 0.6667, 0.2738], ["H", 0.8333, 0.0, 0.2738], ["H", 0.6667, 0.1667, 0.2738], ["H", 0.8333, 0.5, 0.2738], ["H", 0.0, 0.8333, 0.2738], ["H", 0.0, 0.3333, 0.2738], ["O", 0.8265, 0.1675, 0.9615], ["O", 0.4434, 0.2791, 0.7707], ["O", 0.672, 0.8447, 0.9631], ["O", 0.0276, 0.8615, 0.9082], ["O", 0.7097, 0.3096, 0.8487], ["O", 0.4372, 0.2023, 0.8617], ["O", 0.3197, 0.6783, 0.9609], ["Ti", 0.5018, 0.194, 0.9327], ["Ga", 0.0638, 0.1386, 0.8179], ["O", 0.6794, 0.3275, 0.6788], ["Ti", 0.7714, 0.9757, 0.8339], ["Ti", 0.0613, 0.378, 0.87], ["Ti", 0.2761, 0.4864, 0.8107], ["O", 0.9938, 0.987, 0.9597], ["O", 0.6676, 0.4795, 0.7912], ["O", 0.6889, 0.7113, 0.7788], ["O", 0.189, 0.2636, 0.7898], ["O", 0.6144, 0.9754, 0.8526], ["O", 0.3401, 0.3738, 0.7342], ["O", 0.189, 0.0359, 0.7286], ["O", 0.2659, 0.8196, 0.7266], ["Ti", 0.29, 0.2377, 0.8696], ["O", 0.4578, 0.5173, 0.7981], ["Ti", 0.4648, 0.8643, 0.8196], ["O", 0.5185, 0.5051, 0.9625], ["O", 0.9364, 0.1573, 0.8438], ["O", 0.899, 0.4301, 0.7943], ["Ti", 0.1644, 0.5108, 0.939], ["Ti", 0.5335, 0.4859, 0.7605], ["O", 0.8176, 0.5813, 0.8388], ["Ti", 0.3265, 0.0006, 0.7026], ["O", 0.6522, 0.9383, 0.7967], ["O", 0.6782, 0.5123, 0.729], ["O", 0.4866, 0.9985, 0.9609], ["O", 0.5632, 0.4969, 0.8546], ["O", 0.0099, 0.5019, 0.6746], ["O", 0.0858, 0.7677, 0.8497], ["Ti", 0.0254, 0.6941, 0.8923], ["O", 0.8214, 0.6684, 0.6759], ["Ga", 0.6639, 0.9914, 0.6951], ["Ga", 0.3145, 0.8496, 0.9406], ["O", 0.3385, 0.1401, 0.6752], ["O", 0.1703, 0.3414, 0.6754], ["O", 0.2018, 0.986, 0.7881], ["O", 0.5819, 0.1345, 0.8068], ["O", 0.9184, 0.2874, 0.8998], ["O", 0.5256, 0.6382, 0.7272], ["O", 0.744, 0.7996, 0.8395], ["Ti", 0.0129, 0.3078, 0.7043], ["O", 0.6851, 0.695, 0.9136], ["O", 0.2319, 0.3523, 0.8495], ["Ti", 0.764, 0.8909, 0.7666], ["O", 0.6431, 0.3115, 0.9618], ["O", 0.9015, 0.3556, 0.7292], ["O", 0.4583, 0.0744, 0.7324], ["Ti", 0.6657, 0.6114, 0.8215], ["O", 0.8088, 0.9987, 0.9071], ["Ga", 0.2035, 0.9422, 0.8299], ["Ti", 0.7803, 0.1386, 0.9202], ["O", 0.5019, 0.9917, 0.6766], ["O", 0.3769, 0.6792, 0.827], ["O", 0.1709, 0.4996, 0.7199], ["O", 0.1752, 0.7017, 0.9142], ["Ti", 0.6696, 0.5502, 0.9349], ["O", 0.0109, 0.5004, 0.9611], ["O", 0.2021, 0.5133, 0.7755], ["Ti", 0.0357, 0.5057, 0.7615], ["O", 0.4855, 0.5061, 0.6751], ["O", 0.3391, 0.1665, 0.9611], ["O", 0.8226, 0.6629, 0.9626], ["O", 0.3288, 0.0099, 0.9165], ["O", 0.1001, 0.4668, 0.8295], ["Ti", 0.5541, 0.1222, 0.8568], ["O", 0.3245, 0.6541, 0.6764], ["O", 0.8256, 0.5581, 0.903], ["O", 0.9111, 0.9937, 0.7941], ["Ga", 0.6982, 0.3284, 0.7978], ["O", 0.0224, 0.1757, 0.728], ["Ti", 0.5719, 0.0619, 0.7636], ["O", 0.1581, 0.076, 0.8451], ["Ga", 0.706, 0.682, 0.7053], ["O", 0.6679, 0.8349, 0.6764], ["O", 0.6757, 0.2602, 0.7556], ["O", 0.8396, 0.8552, 0.7289], ["Ga", 0.8075, 0.8663, 0.9346], ["O", 0.3727, 0.9487, 0.8423], ["Ti", 0.0018, 0.5781, 0.8278], ["Ti", 0.2651, 0.1998, 0.7589], ["O", 0.2035, 0.1721, 0.9063], ["O", 0.6087, 0.1382, 0.9027], ["Ga", 0.7361, 0.3783, 0.7191], ["O", 0.1807, 0.8265, 0.6745], ["O", 0.8349, 0.1588, 0.6772], ["O", 0.4039, 0.8879, 0.7803], ["O", 0.0168, 0.6232, 0.7322], ["Ga", 0.2201, 0.8457, 0.7668], ["Ti", 0.6927, 0.4498, 0.8713], ["Ti", 0.1603, 0.0129, 0.9312], ["O", 0.1965, 0.4703, 0.8994], ["Ga", 0.0125, 0.0058, 0.7139], ["O", 0.6718, 0.9889, 0.7377], ["Ti", 0.3616, 0.516, 0.7048], ["Ti", 0.1478, 0.6548, 0.7011], ["O", 0.9964, 0.5211, 0.87], ["O", 0.0035, 0.997, 0.6734], ["O", 0.5549, 0.364, 0.9102], ["O", 0.0996, 0.6826, 0.7904], ["O", 0.175, 0.3711, 0.9615], ["O", 0.1687, 0.8579, 0.9635]]}, "definitions": "The barrier for holes is the channel's valence edge less the insulator's, and that for electrons is the insulator's conduction edge less the channel's. By our own rule, the glass's valence edge passes over one filled level for every 20 anions, which in oxides usually puts it 0.2 to 0.7 eV under the highest, and with nitrogen can put it further. Its conduction edge passes over up to as many empty levels that are spread over fewer than ten atoms.", "run_times": ["r²SCAN and HSE06 on the channel's crystal (8 atoms): 8 s on 16 vCPUs (Intel Xeon).", "melt, quench and vibrations of the glass with PET-MAD, 6 runs (114 atoms): 1,503 to 3,183 s each on 4 vCPUs (AMD EPYC, Intel Xeon).", "r²SCAN relaxation of the glass in the DFT code, 6 runs (114 atoms): 190 to 636 s each on 16 vCPUs (AMD EPYC).", "levels of the glass in the DFT code, once with HSE06 and twice with dielectric-dependent PBE0, 6 runs (114 atoms): 344 to 808 s each on 16 vCPUs (AMD EPYC).", "melt and quench of the insulator on the channel with PET-MAD, 10 runs (277 atoms): 732 to 2,500 s each on 16 vCPUs (AMD EPYC, Intel Xeon).", "r²SCAN relaxation of the stack in the DFT code, 10 runs (373 atoms): 135 to 520 s each on 16 vCPUs (AMD EPYC, Intel Xeon)."]}